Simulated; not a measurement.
{"formula": "Mg5Zn", "space_group": "P4/mmm", "property": "optical response and colour of a metal", "method": {"name": "r²SCAN", "program": "dft", "known_error": "In our tests on 21 metals, its reflectance near 633 nm missed the measured one by 4 percentage points in the median, but by 19 to 28 in copper, TiN and AuAl₂, and in an earlier test by 38 in VN."}, "notes": ["The spectrum is that of independent particles, without local fields or spin–orbit coupling. The free electrons' damping isn't calculated, but taken as 0.1 eV. The transitions between bands are smeared by 0.1 eV, and their lifetimes, which would smooth peaks and dips, are left out.", "A reflectance is a flat surface's at normal incidence, and the colour is that of its mirror reflection in daylight. They and ε are means over polarisations. The film is free-standing and has that mean ε, and the sunlight is AM1.5G. The sphere is far smaller than the wavelength, and a value for a range is a mean over photon energy.", "The lowest plasmon is taken as the first energy at which ε₁ rises through zero with an ε₂ under 2, or under 5 if that zero is sharp. The strongest peak of energy loss can lie far higher. Over 8 eV ε₁ often grazes zero, so the plasmon can be many eV wide, and another zero could have counted. Its energy hasn't been tested against measurement."], "structure": {"cell": {"a": 3.18, "c": 12.398}, "sites": [["Mg", "1a", 0, 0, 0], ["Mg", "2g", 0, 0, 0.3603], ["Mg", "2h", 0.5, 0.5, 0.1789], ["Zn", "1d", 0.5, 0.5, 0.5]], "relaxed_in": "r²SCAN", "starting_structure": "a calculated one from the Alexandria database"}, "values": {"unscreened_plasma_energy_of_free_electrons_eV": 8.13, "least_unscreened_plasma_energy_over_polarisations_eV": 8.06, "polarisation_of_plasmon_and_onset": "none, as they are those of the mean ε", "lowest_plasmon_eV": 11.13, "interband_onset_eV": null, "reflectance_percent": {"450 nm": 91, "550 nm": 91, "633 nm": 91, "650 nm": 91}, "permittivity_at_633_nm": {"ε1": -33, "ε2": 9.2}, "interband_ε2": {"0.5 eV": 127, "0.75 eV": 84, "1 eV": 34, "1.25 eV": 43, "1.5 eV": 21, "2 eV": 7.8, "3 eV": 2.6, "5 eV": 0.62}, "plasmonic_quality_−ε1/ε2_at_633_nm": 3.6, "colour_CIELAB": {"L*": 97, "a*": 0, "b*": 0, "C*": 0}, "sunlight_absorbed_by_an_opaque_piece_percent": 10, "daylight_through_a_10_nm_film_percent": 23, "width_of_hyperbolic_range_eV": 0.0, "absorption_of_a_small_sphere_in_water_um2_per_um3": {"400 to 700 nm": 4.5, "700 to 1350 nm": 1.1}, "mean_interband_ε2_from_800_to_2500_nm": 58}, "ground_state": {"method": "r²SCAN", "program": "dft", "energy_above_hull_meV_per_atom": 32, "magnetic_order": "none"}, "notes_on_the_results": {"notes": ["The free electrons' plasma energy is 8.13 eV (8.1 across c and 8.3 along c). With the transitions between bands, the lowest plasmon lies at 11.13 eV, where the mean ε₁ rises through zero and ε₂, with the free electrons' part, is 0.13.", "The mean ε₂ of the transitions between bands is already over 1 at 0.3 eV, the lowest energy that is looked at, so no onset is given. But it falls under 1 higher up. Counting only energies below 5 eV, it stays there longest from 4.11 eV, and that stretch lasts up to 19 eV, as far as is looked. A clear window, in which it stays under 1 just above the plasmon, is looked for only where the plasmon lies under 5 eV.", "The absorption of a small sphere of it in water has no strong, clear peak between 0.5 and 5 eV, but rises to 353 μm² per μm³ by 5 eV. The sphere's plasmon needs ε₁ near −3.5 and a small ε₂."]}, "run_times": {"this_property": ["r²SCAN single point with independent-particle optics (6 atoms, 484 k-points, 242-point k-mesh for the optics, 70 bands, k·p interpolation between the k-points): 59 s on 4 vCPUs (AMD EPYC)."]}}